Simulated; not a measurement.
{"material": "amorphous Ta₇₀Si₂₀Ti₁₀ oxide", "family": "optical oxide films and glasses", "design": {"base": "Ta", "second": "Si", "second_percent": 20, "third": "Ti", "third_percent": 10, "fourth": null, "fourth_percent": 0}, "nominal_atomic_percent": {"O": 70.15, "Si": 5.97, "Ta": 20.9, "Ti": 2.99}, "method": "One cell of this glass, which learned potentials quenched from the melt and DFT then relaxed. One cell's values scatter about the glass's. Springs kept the hot anions from pairing. So fast a quench leaves more disorder than a real glass has, and the composition may really crystallise or unmix. VASP then calculated the cells in r²SCAN+rVV10 at one k-point, without spin. A cell counts as relaxed if no force is over 0.15 eV/Å. A learned potential proposes how the ions follow a strain or a field, and directions in which it slides are pinned. That can leave one cell's modulus a fifth too high. The moduli are Voigt's averages, an upper bound. Neighbours are counted within 1.32 times the cation's usual distance to its three nearest anions, and their means are over the cations. The mean bond length averages each kind of bond's median. The formation energy is from the elements' crystals and molecules, whose runs had their own cutoff and k-meshes, with no correction. The electrons' responses are plain r²SCAN's. The spectrum is of independent electrons on a finer mesh, with the empty bands raised by HSE06's shift. Tauc's line is fitted where α is 30,000 to 200,000 per cm, and no gap is given where it ends well below the cells' lowest transitions. The index is at 633 nm, from ε∞ in a finite field, with that spectrum's dispersion.", "check_against_measurements": {"summary": "Against measurements on dense films and bulk glasses of oxides and oxynitrides, this method's mean error, and its root-mean-square error in a change, were: density 1% low and 5% (45 cases); Young's modulus 18% low and 21% (29 cases); index 1% high and 3% (34 cases); dielectric constant κ 3% low and 37% (76 cases); Tauc gap 13% low and 23% (31 cases, and 1 with no value). Over amorphous materials of all sorts, they were 1% high and 2% for 50 bond lengths, and 1% high and 13% for 53 coordination numbers. No formation energy or thermal conductivity was compared.", "properties": {"density": {"bar": "met", "least_change_taken_as_resolved": "12%"}, "Young's modulus": {"bar": "missed, with an error in a change of 21% (23% among films), against a bar of 11% and 64% for predicting no change", "least_change_taken_as_resolved": "26%"}, "refractive index": {"bar": "missed, with an error in a change of 4.1% among films, against a bar of 3.5% and 19% for predicting no change", "least_change_taken_as_resolved": "7%"}, "dielectric constant κ": {"bar": "missed, with an error in a change of 37% (45% among films), against a bar of 15% and 90% for predicting no change", "least_change_taken_as_resolved": "57%"}, "Tauc gap": {"bar": "missed, with an error in a change of 23%, against a bar of 9% and 39% for predicting no change", "least_change_taken_as_resolved": "26%"}, "mean bond length": {"bar": "missed, with an error in a change of 2.7% among films, against a bar of 2% and 22% for predicting no change", "least_change_taken_as_resolved": "4%"}, "mean coordination number": {"bar": "missed, with an error in a change of 13% (15% among films), against a bar of 10% and 69% for predicting no change", "least_change_taken_as_resolved": "17%"}}}, "atoms_in_the_cell": {"O": 68, "Si": 6, "Ta": 20, "Ti": 3}, "density_g_per_cm3": 6.334, "youngs_modulus_gpa": 99.983, "mean_coordination": 5.138, "mean_bond_length_angstrom": 1.88, "formation_energy_ev_per_atom": -3.033, "bulk_modulus_gpa": 74.046, "shear_modulus_gpa": 39.21, "failures": [], "structure_from_the_learned_potential": {"cubic_cell_side_angstrom": 11.084, "positions_angstrom": {"O": [[8.369, 9.023, 10.675], [10.923, 9.968, 4.509], [0.172, 10.531, 1.201], [5.956, 4.852, 2.131], [10.032, 1.978, 3.015], [9.805, 7.861, 3.25], [1.213, 8.027, 5.862], [8.169, 5.037, 6.87], [6.296, 10.035, 1.036], [7.322, 7.708, 2.155], [2.326, 0.544, 5.072], [3.749, 0.642, 8.062], [7.286, 3.894, 9.673], [2.017, 9.728, 3.025], [6.909, 3.049, 4.711], [5.787, 0.502, 9.939], [1.382, 7.132, 2.934], [1.476, 10.397, 6.923], [0.474, 5.74, 10.796], [10.191, 3.356, 9.335], [5.449, 6.303, 8.398], [10.883, 1.747, 5.549], [7.32, 10.257, 8.065], [8.604, 8.972, 5.257], [3.518, 9.267, 5.073], [4.352, 5.311, 10.528], [8.251, 0.829, 4.874], [5.646, 7.952, 5.104], [3.625, 6.44, 3.193], [4.894, 9.271, 7.719], [1.991, 3.713, 9.935], [8.855, 10.185, 2.895], [11.06, 5.052, 2.645], [9.388, 5.821, 9.197], [8.571, 2.446, 7.428], [8.724, 0.479, 0.685], [4.58, 8.71, 2.711], [1.633, 5.615, 5.388], [9.938, 8.038, 7.836], [2.06, 1.399, 2.7], [0.021, 3.057, 0.605], [6.855, 1.191, 2.532], [1.811, 1.069, 10.914], [8.256, 5.817, 3.668], [9.633, 10.73, 7.123], [2.669, 7.022, 0.532], [2.843, 2.635, 6.129], [6.769, 6.14, 10.872], [1.152, 6.512, 8.028], [3.48, 4.126, 3.91], [5.958, 5.415, 5.051], [4.633, 1.785, 3.988], [5.824, 10.432, 4.323], [4.084, 0.639, 1.272], [2.803, 9.498, 0.705], [5.944, 0.993, 6.56], [5.905, 2.709, 0.481], [10.568, 0.501, 9.805], [9.235, 6.361, 1.164], [7.171, 7.806, 7.251], [5.313, 8.0, 10.464], [2.363, 4.528, 1.635], [1.081, 3.393, 4.042], [3.472, 6.907, 6.764], [1.016, 1.899, 8.146], [10.876, 8.579, 10.262], [8.58, 3.866, 1.1], [9.558, 3.824, 4.817]], "Si": [[5.398, 6.434, 9.98], [4.904, 9.111, 4.25], [9.585, 9.269, 3.993], [1.887, 6.738, 6.551], [8.695, 6.914, 2.577], [10.664, 2.769, 4.285]], "Ta": [[5.782, 0.813, 0.794], [8.568, 9.085, 7.123], [6.317, 1.164, 4.68], [10.802, 7.026, 9.204], [2.489, 5.203, 11.061], [8.682, 4.047, 8.495], [10.384, 4.756, 0.992], [6.877, 8.416, 0.466], [0.669, 2.301, 9.997], [6.884, 4.284, 0.537], [10.016, 10.3, 10.935], [2.837, 2.245, 4.236], [2.251, 1.065, 7.064], [1.634, 9.722, 5.131], [5.595, 11.032, 8.142], [7.816, 4.632, 5.079], [2.832, 8.153, 2.094], [2.064, 0.021, 1.394], [1.807, 5.359, 3.51], [5.274, 7.611, 6.955]], "Ti": [[4.939, 5.228, 3.592], [9.334, 1.194, 6.338], [8.704, 0.829, 2.465]]}}, "structure_relaxed_by_dft": {"cubic_cell_side_angstrom": 10.958, "positions_angstrom": {"O": [[8.135, 8.884, 10.803], [10.883, 9.81, 4.266], [0.112, 10.585, 1.091], [6.052, 4.903, 2.561], [9.976, 1.984, 3.094], [9.649, 7.857, 2.814], [1.324, 7.988, 5.857], [8.07, 4.892, 7.001], [6.244, 10.14, 1.204], [7.121, 7.628, 2.295], [2.42, 0.563, 4.985], [3.639, 0.44, 7.973], [7.116, 3.976, 9.859], [2.019, 9.738, 2.852], [6.894, 2.983, 4.792], [5.782, 0.48, 9.68], [1.294, 7.171, 2.966], [1.386, 10.325, 6.748], [0.292, 5.651, 10.716], [9.955, 3.481, 9.779], [5.66, 6.255, 8.357], [10.887, 1.697, 5.576], [7.277, 9.937, 7.872], [8.57, 8.948, 4.938], [3.526, 9.093, 4.733], [4.095, 5.41, 10.212], [8.211, 0.803, 5.172], [5.421, 7.47, 4.594], [3.515, 6.43, 3.017], [4.948, 8.904, 7.259], [1.846, 3.697, 9.752], [8.851, 10.331, 2.658], [10.926, 5.005, 2.531], [9.142, 5.829, 9.2], [8.636, 2.359, 7.707], [8.391, 0.637, 0.391], [4.602, 8.593, 2.353], [1.484, 5.572, 5.301], [9.823, 7.793, 7.593], [2.215, 1.477, 2.611], [0.19, 2.801, 0.826], [6.912, 1.29, 2.579], [1.843, 1.042, 10.584], [8.207, 5.969, 4.014], [9.692, 10.476, 7.091], [2.387, 7.024, 0.434], [2.908, 2.632, 6.096], [6.432, 6.149, 0.094], [1.154, 6.391, 7.984], [3.536, 4.247, 3.974], [5.842, 5.333, 5.514], [4.715, 1.776, 3.939], [5.912, 10.146, 4.168], [4.071, 0.704, 1.019], [2.741, 9.449, 0.55], [5.788, 0.769, 6.413], [5.795, 2.86, 0.754], [10.348, 0.542, 9.621], [8.636, 5.746, 1.373], [7.206, 7.561, 6.698], [5.187, 8.051, 10.275], [2.376, 4.503, 1.593], [1.14, 3.382, 4.012], [3.477, 6.598, 6.645], [0.882, 1.942, 7.995], [10.611, 8.547, 10.077], [8.484, 3.338, 1.28], [9.534, 3.81, 4.921]], "Si": [[5.286, 6.452, 9.899], [4.923, 8.888, 3.943], [9.515, 9.254, 3.652], [1.869, 6.618, 6.495], [8.462, 6.775, 2.641], [10.626, 2.748, 4.35]], "Ta": [[5.79, 0.916, 0.572], [8.537, 8.923, 6.82], [6.387, 1.043, 4.548], [10.625, 6.949, 9.1], [2.323, 5.179, 10.872], [8.494, 4.014, 8.664], [10.204, 4.388, 0.947], [6.562, 8.421, 0.671], [0.598, 2.228, 9.857], [6.901, 4.352, 0.89], [9.767, 10.234, 10.793], [2.951, 2.317, 4.182], [2.203, 1.069, 6.963], [1.679, 9.626, 4.97], [5.471, 10.644, 7.892], [7.775, 4.55, 5.202], [2.719, 8.098, 1.974], [2.109, 0.112, 1.278], [1.759, 5.351, 3.419], [5.37, 7.09, 6.656]], "Ti": [[4.927, 5.518, 3.847], [9.388, 1.149, 6.516], [8.671, 1.118, 2.145]]}}, "run_times": ["melt and quench on the learned potential PET-MAD-S 1.6 (with VASP's single points, to correct its pressure), 6 runs (97 to 104 atoms): 7,123 to 11,024 s each on 4 vCPUs (AMD EPYC).", "r²SCAN+rVV10 relaxation in VASP, 6 runs (97 to 104 atoms): 714 to 3,925 s each on 16 vCPUs (AMD EPYC).", "r²SCAN response to a field in VASP, 4 runs (97 to 104 atoms): 2,744 to 3,078 s each on 16 vCPUs (AMD EPYC).", "r²SCAN response to a field in VASP (again, by damped steps, as the Born charges had missed their sum rule), 2 runs (97 atoms): 3,798 to 6,361 s each on 16 vCPUs (AMD EPYC).", "r²SCAN+rVV10 force constants in VASP, 4 runs (97 to 104 atoms): 510 to 1,220 s each on 16 vCPUs (AMD EPYC, Intel Xeon).", "r²SCAN+rVV10 elastic constants in VASP, 6 runs (97 to 104 atoms): 1,099 to 1,867 s each on 16 vCPUs (AMD EPYC).", "HSE06 levels in VASP, 4 runs (97 to 104 atoms): 201 to 506 s each on 16 vCPUs (AMD EPYC, Intel Xeon).", "r²SCAN optical spectrum in VASP, 4 runs (97 to 104 atoms): 913 to 1,314 s each on 16 vCPUs (AMD EPYC)."]}